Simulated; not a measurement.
{"formula": "Gd2SnH2", "space_group": "I4/mmm", "property": "Bader charges", "method": {"name": "r²SCAN, with Bader's analysis of the density", "program": "our DFT code", "known_error": "In our tests on over 100 crystals, our DFT code's and VASP's mean charges of an element differed by 0.01 e in the median, and by about 0.3 e at most, in perchlorates, where our DFT code's match a calculation with all the electrons."}, "notes": ["A Bader charge is not an oxidation state: in a salt it's usually smaller, and in an alloy it also counts how the atoms share the space.", "Our own script averages the atoms' charges, and gives any maximum of the density on a bond between two like atoms of a non-metal or metalloid to those atoms.", "Electrons between the atoms, as in an electride, count as an atom's unless the density has a maximum there.", "The values leave out spin–orbit coupling.", "The remaining notes are on the crystal's structure and ground state.", "r²SCAN can choose the wrong magnetic order in a metal."], "caution": "The crystal's structure or ground state is in some doubt; see the notes after the results.", "values": {"mean_charges_e": {"Gd": 1.48, "Sn": -1.51, "H": -0.72}, "mean_basin_volumes_Å3": {"Gd": 18.4, "Sn": 36.0, "H": 7.8}}, "structure": {"cell": {"a": 4.017, "c": 10.96}, "sites": [["Gd", "4e", 0, 0, 0.3476], ["Sn", "2a", 0, 0, 0], ["H", "4d", 0, 0.5, 0.25]], "relaxed_in": "r²SCAN", "starting_structure": "a calculated one, made by putting other elements into a structure from the Materials Project or the Crystallography Open Database and relaxing it with the learned potential PET-OMat"}, "ground_state": {"method": "r²SCAN", "program": "our DFT code", "energy_above_hull_meV_per_atom": 0, "magnetic_order": "antiferromagnetic"}, "notes_on_the_results": {"notes": ["The remaining notes are on the crystal's structure and ground state.", "The crystal's relaxation moved far from the starting structure.", "In its magnetic order, a distortion strains the crystal by up to 0.2%, which is averaged out in the structure that is given."]}, "run_times": {"this_property": ["Our DFT code, r²SCAN single point with Bader charges (10 atoms, 540 k-points, spin-polarised): 18 s on 16 vCPUs (AMD EPYC)."]}}